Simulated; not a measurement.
{"formula": "Hf3TaN", "space_group": "Pmn2_1", "property": "optical response and colour of a metal", "method": {"name": "r²SCAN", "program": "dft", "known_error": "In our tests on 21 metals, its reflectance near 633 nm missed the measured one by 4 percentage points in the median, but by 19 to 28 in copper, TiN and AuAl₂, and in an earlier test by 38 in VN."}, "notes": ["The spectrum is that of independent particles, without local fields or spin–orbit coupling. The free electrons' damping isn't calculated, but taken as 0.1 eV. The transitions between bands are smeared by 0.1 eV, and their lifetimes, which would smooth peaks and dips, are left out.", "A reflectance is a flat surface's at normal incidence, and the colour is that of its mirror reflection in daylight. They and ε are means over polarisations. The film is free-standing and has that mean ε, and the sunlight is AM1.5G. The sphere is far smaller than the wavelength, and a value for a range is a mean over photon energy.", "The lowest plasmon is taken as the first energy at which ε₁ rises through zero with an ε₂ under 2, or under 5 if that zero is sharp. The strongest peak of energy loss can lie far higher. Over 8 eV ε₁ often grazes zero, so the plasmon can be many eV wide, and another zero could have counted. Its energy hasn't been tested against measurement."], "values": {"unscreened_plasma_energy_of_free_electrons_eV": 2.76, "least_unscreened_plasma_energy_over_polarisations_eV": 1.42, "polarisation_of_plasmon_and_onset": "along c", "lowest_plasmon_eV": 19.2, "interband_onset_eV": null, "reflectance_percent": {"450 nm": 52, "550 nm": 54, "633 nm": 51, "650 nm": 51}, "permittivity_at_633_nm": {"ε1": 5.4, "ε2": 21}, "interband_ε2": {"0.5 eV": 50, "0.75 eV": 33, "1 eV": 26, "1.25 eV": 27, "1.5 eV": 25, "2 eV": 20, "3 eV": 14, "5 eV": 7.3}, "colour_CIELAB": {"L*": 78, "a*": -3, "b*": 0, "C*": 3}, "sunlight_absorbed_by_an_opaque_piece_percent": 46, "daylight_through_a_10_nm_film_percent": 20, "width_of_hyperbolic_range_eV": 0.0, "absorption_of_a_small_sphere_in_water_um2_per_um3": {"400 to 700 nm": 14, "700 to 1350 nm": 4.7}, "mean_interband_ε2_from_800_to_2500_nm": 30}, "structure": {"cell": {"a": 6.399, "b": 5.421, "c": 5.066}, "sites": [["Hf", "2a", 0, 0.168, 0], ["Hf", "4b", 0.2487, 0.6659, 0.0023], ["Ta", "2a", 0, 0.8189, 0.4902], ["N", "2a", 0, 0.5036, 0.7482]], "relaxed_in": "r²SCAN", "starting_structure": "a calculated one from the Alexandria database"}, "ground_state": {"method": "r²SCAN", "program": "dft", "energy_above_hull_meV_per_atom": 93, "magnetic_order": "none"}, "notes_on_the_results": {"notes": ["The free electrons' plasma energy is 2.76 eV (3.1 along a, 1.4 along b and 3.3 along c). The plasmon is given for light polarised along c, where the crystal conducts best. That polarisation's ε₁ first rises through zero at 0.85 eV, but with an ε₂ of 26 that is too damped to count as a plasmon. The lowest zero that is sharp, or has little loss, is the plasmon at 19.20 eV.", "For light polarised along c, the ε₂ of the transitions between bands is already over 1 at 0.3 eV, the lowest energy that is looked at, so no onset is given. A clear window, in which it stays under 1 just above the plasmon, is looked for only where the plasmon lies under 5 eV.", "At 633 nm, depending on the polarisation, it reflects 50% along a, 49% along b and 54% along c, a contrast of 5 points.", "The absorption of a small sphere of it in water has no strong, clear peak between 0.5 and 5 eV, but rises to 52 μm² per μm³ by 5 eV. The sphere's plasmon needs ε₁ near −3.5 and a small ε₂.", "From 2.96 eV to 4.65 eV, ε₁ is negative for one polarisation and positive for another, and that is the widest of several such stretches. But to count as hyperbolic it has to be larger in size than ε₂ in both, and no such range is 0.05 eV wide. Within that stretch it comes nearest at 3.68 eV, where ε is −1.7 + 10i along a, 0.67 + 11i along b and 1.2 + 11i along c."]}, "run_times": {"this_property": ["r²SCAN single point with independent-particle optics (10 atoms, 320 k-points, 80-point k-mesh for the optics, 190 bands, k·p interpolation between the k-points): 2.7 min on 4 vCPUs (AMD EPYC)."]}}